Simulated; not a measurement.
{"formula": "Ra2Ag5AmS6", "space_group": "C2/m", "property": "relaxed structure and formation energy", "method": {"name": "r²SCAN", "program": "dft", "known_error": "On compounds of Pa to Cm in our tests, with or without rVV10, it missed over 50 measured formation enthalpies by 0.07 to 0.08 eV per atom and 147 volumes by 2.2% on average."}, "notes": ["DFT took every step of the relaxation. No distortion of lower symmetry was looked for, except any that an order of spins or orbitals brings, so the crystal may be unstable against one.", "The values with spin–orbit coupling rest on a further run, with no atom moved and the spins started along c. All the others leave it out. With Pa to Cm we haven't tested the coupling's effect on the formation energy against measurement, and it can differ much between functionals and between programs.", "The hull is built from a list of measured and predicted phases of these elements, in the same method. Most of those were relaxed by a learned potential and then loosely by DFT, which in a few left the potential's cell as it was.", "In our tests the cohesive energies of 22 transition metals missed by 0.4 eV per atom on average, and a compound carries its elements' errors in proportion.", "In our tests the cohesive energies of Th to Cm missed by up to 1 eV per atom.", "The density takes Am's mass number as 243.", "A label such as Ag1 counts that element's sites, in the structure's order.", "Our list of phases has no other structure of this formula, so none was compared.", "Nearly all the compounds of Am and Ra from which the hull is built are copies of like elements' compounds, so a missing competing phase is likelier than usual.", "A partly filled 5f shell has several states in r²SCAN, and a calculation can end in one that is up to 0.1 eV per atom above the lowest, with another gap and another ranking of the magnetic orders. In our tests against measurement, r²SCAN bound trivalent americium too weakly, by about 0.8 eV for each Am atom, and tetravalent by 0.4. So it can make americium divalent where it really isn't.", "The moments on americium are the spins alone, without the orbital moment. In trivalent americium, the usual kind, the orbital moment cancels the spin, so americium may really have no moment.", "Radium and americium have no stable isotopes, so this crystal is radioactive.", "r²SCAN can give a metal moments that are too large, or that the real one lacks, and can choose the wrong order."], "caution": "Some of these results are doubtful; see the notes after them.", "structure": {"cell": {"a": 14.161, "b": 4.297, "c": 11.183, "beta": 93.64}, "sites": [["Ag", "2a", 0, 0, 0], ["Ag", "4i", 0.0227, 0, 0.254], ["Ag", "4i", 0.3613, 0, 0.0394], ["Ra", "4i", 0.2506, 0, 0.7102], ["Am", "2d", 0, 0.5, 0.5], ["S", "4i", 0.1256, 0, 0.4529], ["S", "4i", 0.158, 0, 0.092], ["S", "4i", 0.4199, 0, 0.2613]], "relaxed_in": "r²SCAN", "before_relaxation": {"source": "a guess, made by putting other elements into another crystal's structure, with its cell estimated from like compounds, by learned potentials and a fit to DFT's volumes", "space_group": "C2/m", "cell": {"a": 14.106, "b": 4.343, "c": 11.353, "beta": 94.3}, "sites": [["Ag", "2a", 0, 0, 0], ["Ag", "4i", 0.0186, 0, 0.2547], ["Ag", "4i", 0.3561, 0, 0.0385], ["Ra", "4i", 0.2521, 0, 0.703], ["Am", "2d", 0, 0.5, 0.5], ["S", "4i", 0.1298, 0, 0.4487], ["S", "4i", 0.1583, 0, 0.0996], ["S", "4i", 0.413, 0, 0.2585]]}}, "values": {"formation_energy_eV_per_atom": -1.13, "energy_above_hull_meV_per_atom": 0, "cohesive_energy_eV_per_atom": 3.79, "band_gap_eV": 0.0, "states_at_fermi_level_per_eV_per_atom": 0.15, "unenhanced_sommerfeld_coefficient_mJ_per_K2_per_mol_of_atoms": 0.34, "density_g_per_cm3": 6.98, "volume_Å3_per_atom": 24.25, "magnetic_order": "ferromagnetic", "kind_of_order_is_decided_in_this_method": false, "net_moment_μB_per_formula_unit": 6.0, "formation_energy_with_spin_orbit_eV_per_atom": -1.137, "band_gap_with_spin_orbit_eV": 0.0, "states_at_fermi_level_with_spin_orbit_per_eV_per_atom": 0.17, "dimensions_of_bonding": 3, "is_polar": false, "nearest_neighbours_Å": {"Ag–S": 2.4, "Am–S": 2.83, "Ra–S": 3.26}, "neighbours": {"Ag1": "2 S at 2.40 Å (180° apart) and 6 Ag (2 at 2.84 and 4 at 2.96 Å)", "Ag2": "4 S (1 at 2.58, 2 at 2.60 and 1 at 2.72 Å) and 1 Ag at 2.84 Å [AgS₄ tetrahedron, angles 101 to 116°]", "Ag3": "4 S (1 at 2.57, 2 at 2.61 and 1 at 2.97 Å) and 2 Ag at 2.96 Å [AgS₄, with angles of 92, 94, 111 and 124°]", "Ra": "7 S at 3.26 to 3.38 Å", "Am": "6 S (2 at 2.83 and 4 at 2.86 Å) [AmS₆ octahedron, angles 83 to 97°]", "S1": "1 Ag at 2.58 Å, 2 Am at 2.86 Å and 3 Ra (1 at 3.28 and 2 at 3.38 Å)", "S2": "5 Ag at 2.40 to 2.97 Å and 2 Ra at 3.29 Å", "S3": "3 Ag (1 at 2.57 and 2 at 2.60 Å), 1 Am at 2.83 Å and 2 Ra at 3.26 Å"}, "shortest_distances_of_other_pairs_Å": {"Ag–Am": 3.52, "Ag–Ra": 3.86}, "lowest_mixture_of_other_formulas": [{"formula": "RaAgAmS3", "space_group": "Cmcm", "share_of_atoms": 0.429, "formation_energy_eV_per_atom": -1.689, "structure_is_by_analogy": true}, {"formula": "RaAg8S5", "space_group": "P2_1/m", "share_of_atoms": 0.333, "formation_energy_eV_per_atom": -0.46, "structure_is_by_analogy": true}, {"formula": "RaAg2S2", "space_group": "I4_1/amd", "share_of_atoms": 0.238, "formation_energy_eV_per_atom": -1.015, "structure_is_by_analogy": true}], "energy_above_that_mixture_meV_per_atom": -11}, "notes_on_the_results": {"notes": ["The states at the Fermi level are averaged over about 0.1 eV. Its bands overlap so little that this average may be what gives it most of them, so they and the Sommerfeld coefficient are only rough.", "Through its 2 S, Ag1 shares corners with 8 Ag (Ag–S–Ag 67 to 143°) and 4 Ra. Through its 4 S, Ag2 shares edges with 3 Ra and 2 Am, and corners with 8 Ag (Ag–S–Ag 67 to 150°) and 3 Ra. Through its 4 S, Ag3 shares edges with 2 Ag and 3 Ra, and corners with 10 Ag (Ag–S–Ag 72 to 150°), 2 Ra and 1 Am. Through its 7 S, Ra shares faces with 2 Ra, edges with 6 Ag, 2 Ra and 3 Am, and corners with 7 Ag and 2 Am. Through its 6 S, Am shares edges with 4 Ag, 6 Ra and 2 Am, and corners with 2 Ag and 4 Ra.", "The formation energy is relative to fcc Ag, bcc Ra, distorted double hcp Am (antiferromagnetic in r²SCAN, unlike the real metal) and orthorhombic S₈.", "The relaxed crystal is itself among the listed phases, one built by analogy with a form of Ba₂LaAg₅S₆.", "The magnetic order is undecided, since the lowest states are too close to rank with confidence.", "It has no gap, as the valence and conduction bands overlap, by at least 0.13 eV. r²SCAN puts the filled 5f levels of americium too high and the empty ones too low, which can close a gap, and then makes its magnetic order unreliable.", "With spin–orbit coupling it has no gap, as the valence and conduction bands, of both spins together, overlap by at least 0.10 eV. Without it there is none, as they overlap by at least 0.13 eV. The two overlaps come from different k-points, so a change in them needn't all be the coupling's.", "Its bands, in r²SCAN, touch or overlap only slightly, and that functional can close a real gap."]}, "run_times": {"relaxation_and_ground_state": ["r²SCAN single point (14 atoms, 36 k-points, spin-polarised): 2.1 min on 4 vCPUs (Intel Xeon).", "r²SCAN single point, 13 runs (spin-polarised): from 62 s (28 atoms, 80 k-points, light settings) to 7.3 min (28 atoms, 160 k-points) on 16 vCPUs, summing to 33 min.", "r²SCAN relaxation (14 atoms, 120 k-points, spin-polarised, 7 steps): 5.8 min on 16 vCPUs (Intel Xeon).", "r²SCAN single point with band energies, 2 runs (14 atoms, 320 k-points, spin-polarised): 2.6 min (bands at 201 k-points) and 4.3 min (bands at 20 k-points) on 16 vCPUs.", "r²SCAN single point with density of states (14 atoms, 60 k-points, 480-point k-mesh for the density of states, spin-polarised): 33 s on 16 vCPUs (AMD EPYC).", "r²SCAN+SOC single point with density of states (14 atoms, 60 k-points, 480-point k-mesh for the density of states): 13 min on 16 vCPUs (Intel Xeon).", "r²SCAN+SOC single point with band energies (14 atoms, 60 k-points, bands at 13 k-points): 5.5 min on 16 vCPUs (Intel Xeon).", "Together these used 17 vCPU-hours."]}}